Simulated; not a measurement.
{"capacitor": "A film of tetragonal (P4mm) BaTiO₃ (001), 17 cation planes thick, ending in TiO₂, at the polar bulk's lattice, between Au(001) electrodes", "model": "It's a periodic stack at 0 K, which starts as one domain with abrupt, coherent interfaces, though the search may move their outermost anions. One slab of the electrode joins the film's top to the next image's bottom, which shorts the capacitor. The cell's area is 15.7 Å², each plane has 1 of the film's cations, and the electrodes are strained onto it. All but three planes at each face of the film move sideways as one, so in its middle the octahedra can't tilt, nor the film polarise in its plane. Each electrode is centred on the fourfold axis of a simple perovskite's cell, and the stack is held to whatever symmetry it has.", "method": "Plane-wave PAW DFT in VASP 6.6.1 at 520 eV, with 6 irreducible k-points, Gaussian smearing of 0.15 eV and no spin. For each face the learned potential PET-MAD proposed structures, from the registries that keep a simple perovskite's fourfold axis, at one orientation of the electrode. Where it found several low ones, they were ranked by three DFT steps each, in a film of 9 cation planes whose middle was held as in the bulk. The whole stack's atoms and its third cell vector were then relaxed in r²SCAN+rVV10, with PET-MAD proposing the steps. Every other method is a single point on that structure. A barrier is the distance from the Fermi level to the film's band edge, extrapolated to its outermost cations along the straight line of the electrostatic potential at its middle's atoms, whose slope is the field. In a polar (001) fluorite that line is fitted with a tail from each face, which falls to 31% a plane, so its field is the one that the middle would have without the faces' distortions. r²SCAN+rVV10's edges are those of a crystal that repeats the film's middle, on a Γ-centred mesh and without spin–orbit coupling. Each other method's edges are those, moved by its difference from r²SCAN+rVV10 in the bulk. r²SCAN+rVV10, PBEsol, LDA and RPBE, whose gaps are too small, are each self-consistent in the whole stack, as is TASK, whose gap is wider. The values with HSE06's edges keep r²SCAN+rVV10's potential and Fermi level in the stack. The polarisation is the Berry phase of the crystal that repeats the middle, and the displacement field adds the electrons' response to the film's field, by PBEsol's optical permittivity. A layer's offset is null where it lacks a fifth or more of the bulk's anions. A contact is a pair within 1.2 times the sum of its covalent radii, and isn't a bond where anions lie between two metals.", "known_errors": "These ideal interfaces miss our marks against measured ones, which are rough, oxidised and full of defects. Our 52 barriers with HSE06's edges are a mean of 0.6 eV (28%) off, counting three that we couldn't calculate as wholly wrong, and their changes between electrodes 0.47 eV (94%), with 71% of signs right. In GaN the Fermi level always came out too near the valence band, by up to 1.2 eV. In our own tests, HSE06 in the whole stack differed from its edges alone by a mean of 0.15 eV, and by up to 0.7 (25%). An electrode twice as thick moved two stacks' barriers by up to 0.07 eV (3%), and Quantum ESPRESSO matched VASP's PBEsol barriers to a mean of 0.01 eV (under 1%). The barriers' changes on switching also miss our mark. Eight are a mean of 0.7 eV (130%) from measured ones, which is worse than guessing no change. SrRuO₃'s screening length on BaTiO₃ is 2.1 and 3.4 times two measured ones. An electrode twice as thick moved two stacks' changes by 0.05 eV (14 and 10%). Faces of nearly the same energy can have very different barriers, and the search can miss a lower one. Between HfO₂, Hf₀.₅Zr₀.₅O₂ and ZrO₂ on one electrode, beyond the usual shift between those films, 30% of the barriers differed by over 0.25 eV (14% of their mean), and the worst by 2.5 eV, which can reverse the change on switching. So such a difference may come from the face that was found, and not from the film or electrode.", "numerical_checks": "The relaxation took 46 DFT points, and left a largest force of 0.038 eV/Å. A single point with spin kept some moments, but changed the energy by under 0.005 eV a cell, which is too little to tell whether the stack is magnetic. A finer k-mesh moves PBEsol's barriers by up to 0.055 eV (3.0% of its gap), and the voltage across the film from -0.052 to -0.080 V (by 55%).", "doubts": ["Some of these results are doubtful; see the notes after them."], "the_film's_bulk": {"lattice": "stress-free", "atoms_in_its_cell": 5, "that_cell's_r²SCAN+rVV10_edges_A": [3.965, 3.965, 4.061], "angles_deg": [90.0, 90.0, 90.0], "gaps_eV": {"r²SCAN+rVV10": 2.23, "PBEsol": 1.83, "LDA": 1.78, "RPBE": 1.91, "TASK": 2.62, "HSE06": 3.33}, "the_polar_phase's_r²SCAN+rVV10_polarisation_across_the_film_uC_per_cm2": 34.4, "its_PBEsol_optical_permittivity": 5.65}, "the_electrodes": {"crystal": "fcc Au", "face": "Au(001)", "r²SCAN+rVV10_bulk_a_b_c_A": [4.112, 4.112, 4.112], "principal_strains_to_fit_the_film_percent": [-3.6, -3.6], "atomic_planes": 5, "atoms_in_its_first_plane": {"Au": 2}}, "polarised_upwards": {"outcome": "Its polar displacements reverse part of the way across, and point inwards on both sides, so its polarisation and field are only means over two opposed domains.", "between_the_outermost_cation_planes_A": 31.85, "r²SCAN+rVV10_in_the_middle": {"upward_polarisation_of_its_structure_at_no_field_uC_per_cm2": 9.2, "upward_displacement_field_uC_per_cm2": 9.1, "strain_across_the_film_percent": -1.5}, "r²SCAN+rVV10_cation_planes_from_the_bottom": {"height_A": [0.0, 1.87, 3.99, 5.93, 8.0, 9.95, 12.0, 13.95, 15.98, 17.95, 19.94, 21.93, 23.9, 25.93, 27.87, 29.98, 31.85], "cations'_offset_above_their_layer's_anions_A": [0.1, 0.04, 0.11, 0.07, 0.1, 0.07, 0.08, 0.05, 0.05, 0.02, 0.0, -0.02, -0.05, -0.05, -0.09, -0.03, -0.1], "that_offset_in_the_bulk_A": [0.14, 0.13, 0.14, 0.13, 0.14, 0.13, 0.14, 0.13, 0.14, 0.13, 0.14, 0.13, 0.14, 0.13, 0.14, 0.13, 0.14], "states_at_the_Fermi_level_per_eV_and_cation": [0.065, 0.004, 0.053, 0.0014, 0.18, 0.0036, 0.41, 0.0069, 0.71, 0.01, 0.86, 0.0097, 0.66, 0.0057, 0.28, 0.0052, 0.11], "cations'_mean_Bader_charge_e": [2.25, 1.56, 2.3, 1.56, 2.3, 1.56, 2.3, 1.56, 2.29, 1.56, 2.28, 1.56, 2.29, 1.56, 2.3, 1.56, 2.25]}, "r²SCAN+rVV10_interfaces": {"bottom": {"outermost_cations_to_the_electrode's_first_plane_A": 2.54, "that_plane's_buckling_A": 0.0, "outermost_non-metals'_heights_beyond_those_cations_A": {"O": [0.1, 0.1]}, "contacts_from_the_film_to_the_electrode": [{"pair": "Ti–Au", "per_nm2": 25.4, "shortest_and_mean_A": [3.22, 3.22]}], "Bader_charge_of_the_electrode's_nearer_half_e_per_nm2": 0.46, "outermost_non-metals'_mean_Bader_charges_e": {"O": -1.2}, "search": "PET-MAD relaxed 4 structures, and DFT tried 2. In J/m² over the chosen one, as the mean of both polarities, they had 0.00, 0.26 in r²SCAN+rVV10, roughly, and 0.00, 0.20 on PET-MAD."}, "top": {"outermost_cations_to_the_electrode's_first_plane_A": 2.56, "that_plane's_buckling_A": 0.0, "outermost_non-metals'_heights_beyond_those_cations_A": {"O": [0.1, 0.1]}, "contacts_from_the_film_to_the_electrode": [{"pair": "Ti–Au", "per_nm2": 25.4, "shortest_and_mean_A": [3.24, 3.24]}], "Bader_charge_of_the_electrode's_nearer_half_e_per_nm2": 0.36, "outermost_non-metals'_mean_Bader_charges_e": {"O": -1.2}, "search": "PET-MAD relaxed 4 structures, and DFT tried 2. In J/m² over the chosen one, as the mean of both polarities, they had 0.00, 0.26 in r²SCAN+rVV10, roughly, and 0.00, 0.20 on PET-MAD."}}, "r²SCAN+rVV10_structure": {"formula": "Ti9O26Ba8Au10", "cell_A": [[3.965, 0.0, 0.0], [0.0, 3.965, 0.0], [0.0, 0.0, 45.62]], "atoms_x_y_z_A": "Au 0.00 0.00 -4.70; Au 1.98 1.98 -4.67; Au 1.98 0.00 -2.54; Au 0.00 1.98 -2.54; O 1.98 0.00 -0.10; O 0.00 1.98 -0.10; Ti 1.98 1.98 0.00; O 1.98 1.98 1.83; Ba 0.00 0.00 1.87; O 1.98 0.00 3.87; O 0.00 1.98 3.87; Ti 1.98 1.98 3.99; O 1.98 1.98 5.85; Ba 0.00 0.00 5.93; O 1.98 0.00 7.90; O 0.00 1.98 7.90; Ti 1.98 1.98 8.00; O 1.98 1.98 9.88; Ba 0.00 0.00 9.95; O 1.98 0.00 11.92; O 0.00 1.98 11.92; Ti 1.98 1.98 12.00; O 1.98 1.98 13.90; Ba 0.00 0.00 13.95; O 1.98 0.00 15.93; O 0.00 1.98 15.93; Ti 1.98 1.98 15.98; O 1.98 1.98 17.93; Ba 0.00 0.00 17.95; Ti 1.98 1.98 19.94; O 1.98 0.00 19.94; O 0.00 1.98 19.94; Ba 0.00 0.00 21.93; O 1.98 1.98 21.95; Ti 1.98 1.98 23.90; O 1.98 0.00 23.95; O 0.00 1.98 23.95; Ba 0.00 0.00 25.93; O 1.98 1.98 25.98; Ti 1.98 1.98 27.87; O 1.98 0.00 27.96; O 0.00 1.98 27.96; Ba 0.00 0.00 29.98; O 1.98 1.98 30.01; Ti 1.98 1.98 31.85; O 1.98 0.00 31.94; O 0.00 1.98 31.94; Au 1.98 0.00 34.41; Au 0.00 1.98 34.41; Au 1.98 1.98 36.56; Au 0.00 0.00 36.57; Au 1.98 0.00 38.75; Au 0.00 1.98 38.75"}}, "notes_on_the_results": {"doubts": ["In this stack, the film didn't keep its starting state throughout. Its polar displacements reverse part of the way across, and point inwards on both sides, so its polarisation and field are only means over two opposed domains.", "In this stack, in r²SCAN+rVV10 a band edge at a face is past the Fermi level, so carriers have spilled into the film and fill its middle. "]}, "run_times": ["r²SCAN+rVV10 relaxation of the film's bulk crystal in VASP (5 atoms): 494 s on 32 vCPUs (AMD EPYC).", "r²SCAN+rVV10, PBEsol, LDA, RPBE, TASK band edges of the film's bulk crystal in VASP (5 atoms): 51 s on 32 vCPUs (AMD EPYC).", "HSE06 band edges of the film's bulk crystal in VASP (5 atoms): 881 s on 32 vCPUs (AMD EPYC).", "r²SCAN+rVV10 Berry phases and PBEsol optical permittivity of the film's bulk crystal in VASP (5 atoms): 1,003 s on 32 vCPUs (AMD EPYC).", "r²SCAN+rVV10 relaxation of an electrode's bulk crystal in VASP (4 atoms): 206 s on 16 vCPUs (AMD EPYC).", "search for an interface's structure with the learned potential PET-MAD, 2 runs (28 atoms): 23 s each on 8 vCPUs (AMD EPYC).", "first relaxation of a capacitor with the learned potential PET-MAD, 3 runs (33 to 53 atoms): 10 to 15 s each on 8 vCPUs (AMD EPYC, Intel Xeon).", "r²SCAN+rVV10 relaxation of a capacitor in VASP, with steps from PET-MAD, 7 runs (33 to 53 atoms): 986 to 3,216 s each on 32 vCPUs (AMD EPYC, Intel Xeon).", "r²SCAN+rVV10 single point of a capacitor in VASP, with Bader charges by critic2, 3 runs (53 atoms): 430 to 1,046 s each on 32 vCPUs (AMD EPYC, Intel Xeon).", "PBEsol, LDA, RPBE single points of a capacitor in VASP (53 atoms): 350 s on 32 vCPUs (Intel Xeon).", "PBEsol single point of a capacitor in VASP (53 atoms): 228 s on 32 vCPUs (Intel Xeon).", "r²SCAN+rVV10 single point of a capacitor with spin in VASP (53 atoms): 1,521 s on 32 vCPUs (AMD EPYC).", "TASK single point of a capacitor in VASP (53 atoms): 347 s on 32 vCPUs (Intel Xeon).", "r²SCAN+rVV10 band edges and Berry phase of a crystal that repeats the film's middle in VASP (5 atoms): 94 s on 32 vCPUs (AMD EPYC)."]}